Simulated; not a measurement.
{"fragment": "cyclo[CCH2CH2CCHCH2CH2CH]", "formula": "C8H10", "face": "Ir(211)", "about": "Part of a network of reactions for the thermal atomic layer deposition of Ir on itself. The slab was cut from the crystal at rev-vdW-DF2's lattice (a = 3.859 Å), and is 8.5 Å thick, with its lowest 50% of atoms held. It has (111) terraces three atoms wide, between (100) steps. In rev-vdW-DF2's tests of this slab with Cl, CO and an adatom, a finer k-mesh than the energies' moved an energy of adsorption by up to 0.008 eV (0.4%), a wider cell (where the site was the same) by 0.009 eV (0.5%), and more held layers by 0.02 eV (1.2%), where the percentages are of those energies' mean size.", "method": "Plane-wave PAW DFT. rev-vdW-DF2 made the structures and vibrations, from starts that learned potentials proposed, and r²SCAN+rVV10, optB88-vdW and RPBE are single points on those structures. optB88-vdW is close kin to rev-vdW-DF2, so their agreement shows little, and RPBE has no dispersion, so it binds large fragments too weakly. A star marks what is adsorbed. Each fragment is alone in its cell on a clean face, where a film that grows is crowded and rough. Energies are electronic, with no zero-point energy unless they say so. The slab is Ir72, with its lowest 36 atoms held, in a cell of 1.09 nm² by 25 Å, with a dipole correction. Its k-mesh is 2×2 shifted for structures and 3×3 shifted for energies, which are extrapolated from a Gaussian smearing of 0.2 eV. Each energy had a search for lower electronic states. rev-vdW-DF2's also tested for a magnet, and the other methods have spin only where it found one. Free molecules and solids were relaxed in rev-vdW-DF2 too, in cells and meshes of their own, and each method has one cutoff for them and the slab. Atoms count as bonded within 1.22 times the sum of their covalent radii plus 0.1 Å, and hollows of different stacking aren't told apart. Wavenumbers are with the slab held still, so by the reduced mass the stretch of a bond to one of its atoms is too low, by up to about half where that atom is much the lighter.", "search": "The learned potential PET-MAD relaxed 112 starts, which were made by docking it at random sites. It then tried 96 changes to the lowest. Another learned potential relaxed 144 more starts. DFT relaxed 5 of the proposed structures.", "known_errors": ["Against 9 binding energies of H, O and small molecules on Ru, Rh and Ir, derived from measurements, the mean absolute error was 0.33 eV (29% of the mean size) in rev-vdW-DF2, 0.49 (43%) in r²SCAN+rVV10, 0.33 (29%) in optB88-vdW and 0.29 (25%) in RPBE. In rev-vdW-DF2, all of them were too strong. RPBE's error is mostly that of NH₃ and two alkanes, which it binds too weakly or not at all. In rev-vdW-DF2, 7 differences between them of over 0.2 eV (0.61 on average) were 25% off, and 100% had the right sign. So rev-vdW-DF2 missed our pass mark (0.2 eV and 25%, with differences under 50% off and 85% right in sign). Trends between faces are barely tested. No measured case had a halogen, a precursor or a large ligand, or was on Mo or a compound.", "A random 75 early fragments were searched again, about three times as hard and from another seed. In rev-vdW-DF2 that found a state over 0.1 eV lower (3% of a mean formation energy) in 6 of them, by at most 0.8 eV. The larger ones among them had had about 50 to 65 starts on PET-MAD, where later ones have 112."], "first_starts_that_became_something_else_on_PET-MAD": {"cyclo[CCCH2CH2CCHCH2CH2]* + H*": 5, "[CH]1[CH2][CH2][CH][C]2[CH2][CH2][C]12*": 4, "[C]1[CH2][CH2][C]2[CH][CH2][CH2][CH]12*": 2}, "formation_energy_eV": {"reaction": "8 CH4(g) → cyclo[CCH2CH2CCHCH2CH2CH]* + 11 H2(g)", "rev-vdW-DF2": 5.66, "r²SCAN+rVV10": 6.32, "optB88-vdW": 5.78, "RPBE": 8.54, "range": "2.88 eV, 44% of their mean size (0.66 eV without RPBE)", "signs": "agree"}, "in_rev-vdW-DF2": {"bonded": "C to 2 Ir (×2); C to 1 Ir (×2)", "bonds_to_the_slab_Å": {"C1–Ir(s)": [2.08, 2.12], "C2–Ir(s)": [2.13], "C10–Ir(s)": [2.17], "C12–Ir(s)": [2.06, 2.17]}, "own_bonds_Å": {"C1–C2": 1.49, "C2–C4": 1.54, "C4–C7": 1.54, "C7–C10": 1.52, "C10–C12": 1.44, "C12–C13": 1.53, "C1–C16": 1.53, "C13–C16": 1.55}, "bader_charge_e": -0.33, "bader_charges_e": {"C1": -0.22, "C2": -0.1, "C4": 0.04, "C7": 0.04, "C10": -0.09, "C12": -0.23, "C13": 0.05, "C16": 0.04}, "work_function_eV": {"clean": 5.53, "with_it": 4.58}, "d_band_centre_of_the_bonded_atoms_when_clean_eV": -2.0, "largest_move_of_a_slab_atom_Å": 0.12, "wavenumbers_cm-1": "101 154 161 186 212 263 274 331 346 405 446 494 535 551 642 659 764 776 799 841 868 888 930 962 967 978 1019 1072 1095 1143 1153 1178 1185 1233 1247 1258 1274 1302 1323 1370 1395 1408 1421 1442 2824 2880 2890 2900 2918 2941 2944 2966 2986 3001", "poses_and_their_eV_above_it_on_the_structures_mesh": [["C to 2 Ir (×2); C to 1 Ir (×2)", 0.0], ["C to 2 Ir (×3); C to 1 Ir; H to 1 Ir", 0.04], ["C to 2 Ir (×3); H to 1 Ir; C to 1 Ir", 0.04], ["C to 2 Ir (×2); C to 1 Ir (×2)", 0.09]], "structure_Å": "C1 0.00 0.00 1.28; C2 -0.43 1.28 1.90; H3 -1.48 1.24 2.24; C4 0.45 1.78 3.05; H5 0.35 1.03 3.86; H6 0.00 2.70 3.46; C7 1.94 2.08 2.78; H8 2.47 2.11 3.75; H9 2.01 3.10 2.36; C10 2.73 1.20 1.82; H11 3.63 1.71 1.45; C12 2.70 -0.23 1.70; C13 1.85 -1.05 2.67; H14 1.86 -0.56 3.65; H15 2.29 -2.05 2.80; C16 0.41 -1.20 2.13; H17 0.36 -2.12 1.51; H18 -0.32 -1.36 2.95; Ir(s) -0.86 -0.20 -0.61; Ir(s) 1.60 0.65 0.05; Ir(s) -0.55 2.40 0.09; Ir(s) 3.67 -1.11 0.11"}, "run_times": ["a search for a fragment's poses with the learned potential PET-MAD (90 atoms): 672 s on 16 vCPUs (AMD EPYC).", "relaxations with a learned potential, and not DFT (90 atoms): 14 s on one shared H100.", "rev-vdW-DF2 relaxation of a slab, 6 runs (72 to 90 atoms): 37 to 304 s each on 16 vCPUs (AMD EPYC, Intel Xeon).", "rev-vdW-DF2 single point on a slab, with a search for lower electronic states, 4 runs (72 to 90 atoms): 23 to 1,076 s each on 16 vCPUs (AMD EPYC, Intel Xeon).", "r²SCAN+rVV10 single point on a slab, with a search for lower electronic states, 2 runs (72 to 90 atoms): 120 to 170 s each on 16 vCPUs (AMD EPYC).", "optB88-vdW single point on a slab, with a search for lower electronic states, 2 runs (72 to 90 atoms): 48 to 94 s each on 16 vCPUs (AMD EPYC, Intel Xeon).", "RPBE single point on a slab, with a search for lower electronic states, 2 runs (72 to 90 atoms): 37 to 124 s each on 16 vCPUs (AMD EPYC, Intel Xeon).", "rev-vdW-DF2 force constants of an adsorbate by finite differences in the DFT code, 3 runs (90 atoms): 925 to 1,351 s each on 16 vCPUs (AMD EPYC, Intel Xeon)."]}